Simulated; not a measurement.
{"formula": "K6Na2MnW6O24·12H2O", "space_group": "R-3m", "property": "magnetocrystalline anisotropy and orbital moments", "method": {"name": "r²SCAN with spin–orbit coupling, in the projected form, by second variation", "program": "dft", "known_error": "On insulators with first-row d³ or high-spin d⁵ ions in our tests, it missed the measured anisotropy by up to 0.35 meV per magnetic atom. On eight of those in the DFT code, second variation missed by up to 0.13 meV, which was half of that crystal's measured value, and gave the wrong sign for one with a tiny anisotropy. r²SCAN has no unique form for spins that can tilt. On 60 random magnets with small cells, in the DFT code but with older PAW data and coarser k-meshes, the spin–orbit part in its multicollinear form, which we trust less, differed from the projected form's by a median of 21%, and had the other sign for 6. In the projected form, second variation came within 10% of self-consistent runs for 56 of the 58 of those that had both."}, "notes": ["These values belong to the calculated collinear order, which may well not be the real one, and another order would have others.", "With so heavy an element, second variation can be a third off a self-consistent result.", "The anisotropy is for 0 K, and includes the dipolar energy. We haven't tested the orbital moments against measurements.", "The remaining notes are on the crystal's structure and ground state.", "In our tests on oxides, the gap in r²SCAN with a U missed measured ones by 0.5 eV on average, and was about as often too wide as too narrow.", "r²SCAN+U can choose the wrong magnetic order, or give one to a crystal that really has none."], "caution": "Some of these results are doubtful; see the notes after them.", "structure": {"cell": {"a": 13.043, "c": 18.267}, "sites": [["K", "18h", 0.1443, 0.8557, 0.1882], ["Na", "6c", 0, 0, 0.2661], ["Mn", "3a", 0, 0, 0], ["W", "18f", 0.2449, 0, 0], ["O", "18h", 0.0746, 0.9254, 0.0517], ["O", "18h", 0.0904, 0.9096, 0.33], ["O", "18h", 0.0884, 0.9116, 0.804], ["O", "18h", 0.1447, 0.8553, 0.945], ["O", "36i", 0.0226, 0.3895, 0.2656], ["H", "18h", 0.0985, 0.9015, 0.8556], ["H", "18h", 0.1261, 0.8739, 0.7774], ["H", "36i", 0.0442, 0.2077, 0.3575]], "relaxed_in": "r²SCAN+U (U = 1.7 eV on Mn and 3 eV on W)", "starting_structure": "a measured one from the Crystallography Open Database"}, "values": {"anisotropy_constant_MJ_per_m3": 0.029, "anisotropy_energy_meV_per_magnetic_atom": 0.16, "easy_axis": "c", "direction_is_clear_of_the_known_error": false, "orbital_moments_μB": {"spins along c": {"Mn": -0.023}, "spins along a": {"Mn": -0.02}}}, "ground_state": {"method": "r²SCAN+U", "program": "dft", "energy_above_hull_meV_per_atom": 0, "magnetic_order": "ferromagnetic", "kind_of_order_is_decided_in_this_method": false}, "notes_on_the_results": {"notes": ["Spin–orbit coupling is added to the collinear state by second variation. In r²SCAN the spin moments within atomic spheres are Mn 2.62 μB. This calculation leaves out the U, so its moments and gap differ from the ground state's. Without spin–orbit coupling, and on a rough k-mesh, the gap is about 3.2 eV.", "The easy axis comes out as c. Spins at right angles to it, along a, cost 0.164 meV per magnetic atom more, so K = 0.0292 MJ/m³. In our tests on insulators semilocal functionals have missed by as much as this K, so which direction is easiest is in some doubt.", "In meV per magnetic atom, the energy along a less that along c is made of +0.164 from spin–orbit coupling in second variation and −0.001 from the dipolar fields between the atoms (without a sample's shape). Half the change in each element's spin–orbit energy is K +0.000, Na +0.000, Mn +0.169, W −0.010, O +0.005, H +0.000. That splits what two elements cause together equally between them, and would add up to the first part if second order were exact.", "Orbital moments are means over a site's atoms, projected on orthogonalised (Löwdin) atomic orbitals, in second variation, and positive where parallel to the atom's spin.", "The dipolar part is summed over the spin density of the run without spin–orbit coupling. It leaves out each atom's field on itself, taking an atom to be all the points that lie nearest to it. With touching spheres as the atoms, it would be +0.008 meV per magnetic atom, in place of −0.001.", "In its projected form, r²SCAN sees the spin density only along the direction that is being tested, so a tilt of the spins away from that direction has no exchange field.", "The finest k-mesh has 216 points, with a smearing of 0.05 eV. The directions are compared by their free energies at that smearing. The PAW data and the cutoff, of 594 eV, are the defaults of the DFT code.", "The remaining notes are on the crystal's structure and ground state.", "The magnetic order is undecided, since the lowest states are too close to rank with confidence. The spins lie 9.7 Å or more apart and hardly couple, so they would be paramagnetic at all but the lowest temperatures."]}, "run_times": {"this_property": ["r²SCAN single point (75 atoms, 3×3×3 k-mesh, spin-polarised): 22 s on 16 vCPUs (Intel Xeon).", "NumPy and SciPy, dipolar sum over the spin density: 54 s on 16 vCPUs (Intel Xeon).", "r²SCAN single point with force-theorem magnetic anisotropy, continued from the converged state (75 atoms, 3×3×3 k-mesh, 6×6×6 k-mesh for the non-self-consistent bands, spin-polarised): 2.8 min on 16 vCPUs (Intel Xeon).", "Together these used 66 vCPU-minutes."]}}